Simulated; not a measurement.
{"formula": "Ni6ZnSb", "space_group": "P-6m2", "property": "plasma frequency and Fermi velocity", "method": {"name": "r²SCAN", "program": "The DFT code and BoltzTraP2 26.3.1", "known_error": "In our tests on 28 metals, its plasma frequencies missed the measured ones by 13% in the median and were mostly too high, most of all in the magnets Fe and FeSn, at 1.7 and 2.6 times the measured."}, "notes": ["BoltzTraP2 interpolated the bands from 3432 irreducible k-points. The sums over the Fermi surface are at 300 K, without spin–orbit coupling, averaged over magnetic domains. The plasma frequency is Drude's, unscreened. All electrons are taken to have one mean free path λ, which isn't calculated. Correlations that make electrons heavier are left out.", "These are the figures of the magnetic order that is given, and can change much with that order."], "caution": "The crystal's structure or ground state is in some doubt; see the notes after the results.", "structure": {"cell": {"a": 5.14, "c": 4.123}, "sites": [["Ni", "3j", 0.5075, 0.4925, 0], ["Ni", "3k", 0.8315, 0.1685, 0.5], ["Zn", "1a", 0, 0, 0], ["Sb", "1d", "1/3", "2/3", 0.5]], "relaxed_in": "r²SCAN", "starting_structure": "a calculated one from the Open Quantum Materials Database"}, "values": {"plasma_frequency_eV": 2.82, "rms_fermi_velocity_1e5_m_per_s": 2.42, "resistivity_times_mean_free_path_1e-16_ohm_m2": 16.9, "lowest_plasma_frequency_eV": 2.41, "highest_plasma_frequency_eV": 3.51, "resistivity_times_mean_free_path_along_best_axis_1e-16_ohm_m2": 10.1, "resistivity_times_mean_free_path_along_worst_axis_1e-16_ohm_m2": 25.4}, "ground_state": {"method": "r²SCAN", "program": "dft", "energy_above_hull_meV_per_atom": 24, "magnetic_order": "antiferromagnetic", "kind_of_order_is_decided_in_this_method": false}, "notes_on_the_results": {"notes": ["The plasma frequency is 2.41 eV in the ab plane and 3.51 along c, with a root mean square of 2.82. On their own k-mesh, these sums have 0.61 states per eV and atom at the Fermi level.", "The resistivity times λ is 25.4 × 10⁻¹⁶ Ω m² in the ab plane and 10.1 along c, with a harmonic mean of 16.9.", "The remaining notes are on the crystal's structure and ground state.", "The magnetic order is undecided, since the lowest states are too close to rank with confidence. DFT often gives a metal weak moments that the real one lacks, so this one's may not be real."]}, "run_times": {"this_property": ["r²SCAN single point with band energies, 23 runs (16 atoms, 600 k-points, spin-polarised): from 61 s (bands at 80 k-points) to 2.3 min (bands at 312 k-points) on 16 vCPUs (AMD EPYC), summing to 42 min.", "BoltzTraP2, band interpolation and Boltzmann transport, 4 runs (16 atoms): from 6 s (26 bands, 80 irreducible k-points) to 14 s (26 bands, 1,260 irreducible k-points) on 4 vCPUs (Intel Xeon), summing to 38 s.", "BoltzTraP2, band interpolation and Boltzmann transport (16 atoms, 26 bands, 3,432 irreducible k-points): 67 s on 32 vCPUs (AMD EPYC).", "Together these used 12 vCPU-hours."]}}